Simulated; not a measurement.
{"reaction": "YCl3(SMe2) → YCl3 + Me2S", "what": "Loss of SMe2 from trichloro(dimethyl sulfide)yttrium as a neutral molecule, in the gas", "ligands": {"SMe2": "dimethyl sulfide"}, "about": "Each species is calculated as one uncharged molecule in vacuum, in its lowest form found, whatever its form in a real solid, liquid or vapour. Molecules are chosen to fill series, and some have never been made.", "series": ["Loss of SMe2 from MCl3(SMe2) as a neutral molecule, in the gas", "Loss of L from YCl3L as a neutral molecule, in the gas"], "method": {"program": "The DFT code, in Gaussian basis sets, with all electrons and scalar relativity (X2C).", "structures": "Shapes, conformers and spins were searched with the learned potential OrbMol-v2. The lowest few of each spin were then relaxed in PBE0-D3(BJ), which also gave the harmonic vibrations. That used x2c-TZVPPall on C and H, and the energies' basis on other atoms.", "energies": "Single points on those structures, each with a search for lower electronic states, in x2c-TZVPPall (quadruple zeta from K on) with added diffuse functions, and with no counterpoise correction. Open shells are unrestricted, and so is a singlet where that lowers it. Each species has the spin that is lowest in ωB97M-V, which is the main method. ωB97M(2) is a double hybrid.", "CCSD(T)": "On restricted Hartree–Fock orbitals, in x2c-TZVPPall, plus MP2's change on going to x2c-QZVPPall with added diffuse functions. Hf to Hg instead have cc-pwCVTZ-PP and cc-pwCVQZ-PP, with core potentials. The valence is correlated, with any shells just under it, and the rest is frozen. It isn't extrapolated to a complete basis.", "thermal_terms": "An ideal gas at 1 bar, of rigid rotors with PBE0-D3(BJ)'s unscaled harmonic vibrations. The entropy of modes under about 100 cm⁻¹ is damped by Grimme's formula. Only one conformer counts, so entropies and free energies of floppy molecules are rough. All the methods share these terms, and the spin–orbit shift.", "charges_and_bond_orders": "Intrinsic charges and spin populations come from the DFT code's own form of intrinsic atomic orbitals, and bond orders are Wiberg–Mayer indices in similar orbitals.", "spin_orbit_coupling": "Its shift is that of self-consistent two-component PBE0, in a triple-zeta basis with spin–orbit core potentials on heavy atoms. A light degenerate radical has its first-order lowering instead, and a free F, Cl or Br atom has its hydride's shift plus that lowering (an atom's from the DFT code's built-in PBE atom)."}, "check_against_measurements": "This reaction counts as unchecked, as the check had too few cases like it. On 25 measured binding enthalpies of neutral ligands (mostly CO on transition metals, and amines and ethers on group 13), ωB97M-V is off by a mean of 13 kJ/mol (12%), and misses the marks that were set beforehand.", "check_of_the_search": "Of 139 random reactions that were searched again, with 2.5 times the effort and other random starts, 0 of 263 species and 2 of 32 saddles came out over 4 kJ/mol lower. The largest fall in a barrier was 41 kJ/mol (13%). The reaction enthalpies moved by a mean of 0.1 kJ/mol (0.04%). That leaves out 1 whose repeat hadn't ended.", "products_less_reactants": {"enthalpy_at_298_K_kJ_per_mol": {"ωB97M-V": 120.7, "PBE0-D3(BJ)": 124.3, "r²SCAN-D4": 122.2, "ωB97M(2)": 123.5, "CCSD(T)": 123.9}, "agreement": "The 5 values agree on its sign. They span 4 kJ/mol, or 3% of ωB97M-V's.", "its_parts_kJ_per_mol": {"ωB97M-V electronic energy": 127.1, "spin–orbit shift": 0.0, "PBE0-D3(BJ) zero-point energy": -4.7, "heating to 298 K": -1.6}, "PBE0-D3(BJ)_entropy_at_298_K_J_per_mol_K": 148, "ωB97M-V_Gibbs_energy_at_1_bar_kJ_per_mol": {"298 K": 77, "500 K": 44, "700 K": 13}, "D3(BJ)_dispersion's_part_of_PBE0's_value_kJ_per_mol": 18.5}, "the_broken_bond_in_PBE0-D3(BJ)": {"ligand": "SMe2", "distances_Å": {"Y–S": 2.784}, "bond_order": 0.47, "relaxed_force_constant_N_per_m": 71, "ligand's_intrinsic_charge_e": 0.26, "ligand's_Bader_charge_e": 0.11, "electronic_energy_to_part_the_unrelaxed_fragments_kJ_per_mol": 135, "their_relaxation_afterwards_kJ_per_mol": {"the rest": -3, "the ligand": -2}}, "ceilings_on_the_rate": {"method": "A rough ceiling, as no path was searched: the equilibrium constant, times the rate at which the two products would rejoin if every collision of hard spheres 5 Å across did so, and at most kT/h. A barrier to rejoining, a change of spin or the need to line up makes the real rate lower, perhaps by powers of ten. It's the forward rate alone, in the high-pressure limit, so a small molecule at a reactor's pressure can be far slower, and a surface far faster. The rates aren't checked against measurements, and an error of 10 kJ/mol changes one 8-fold at 300 °C. The methods share their entropies, whose error can be tenfold too, and isn't in the spread.", "200 °C": {"log10_of_the_rate_per_s": {"ωB97M-V": 4.4, "PBE0-D3(BJ)": 4.0, "r²SCAN-D4": 4.2, "ωB97M(2)": 4.1, "CCSD(T)": 4.0}, "spread_across_methods_in_powers_of_ten": 0.4, "in_ωB97M-V": {"set_by": "the products' parting", "ΔH_kJ_per_mol": 118, "log10_of_the_prefactor_of_exp(−ΔH/RT)_per_s": 17.4}}, "300 °C": {"log10_of_the_rate_per_s": {"ωB97M-V": 6.7, "PBE0-D3(BJ)": 6.4, "r²SCAN-D4": 6.6, "ωB97M(2)": 6.5, "CCSD(T)": 6.4}, "spread_across_methods_in_powers_of_ten": 0.3, "in_ωB97M-V": {"set_by": "the products' parting", "ΔH_kJ_per_mol": 116, "log10_of_the_prefactor_of_exp(−ΔH/RT)_per_s": 17.3}}, "400 °C": {"log10_of_the_rate_per_s": {"ωB97M-V": 8.4, "PBE0-D3(BJ)": 8.1, "r²SCAN-D4": 8.3, "ωB97M(2)": 8.1, "CCSD(T)": 8.1}, "spread_across_methods_in_powers_of_ten": 0.3, "in_ωB97M-V": {"set_by": "the products' parting", "ΔH_kJ_per_mol": 115, "log10_of_the_prefactor_of_exp(−ΔH/RT)_per_s": 17.3}}}, "species": [{"species": "YCl3(SMe2)", "name": "trichloro(dimethyl sulfide)yttrium", "formula": "C2H6Cl3SY", "spin": "singlet", "starts_relaxed": {"by the learned potential": 32, "by DFT, until clearly higher": 1}, "in_PBE0-D3(BJ)": {"bonds_to_the_centre": [{"ligand": "Cl", "count": 1, "distances_Å": {"Y–Cl": 2.467}, "bond_order": 0.86, "relaxed_force_constant_N_per_m": 165, "ligand's_intrinsic_charge_e": -0.48}, {"ligand": "Cl", "count": 2, "distances_Å": {"Y–Cl": 2.455}, "bond_order": 0.9, "relaxed_force_constant_N_per_m": 174, "ligand's_intrinsic_charge_e": -0.46}, {"ligand": "SMe2", "count": 1, "distances_Å": {"Y–S": 2.784}, "bond_order": 0.47, "relaxed_force_constant_N_per_m": 71, "ligand's_intrinsic_charge_e": 0.26}], "angles_degrees": {"Cl–Y–Cl": [117, 118, 123], "Cl–Y–S": [93, 95]}, "centre's_charge_e": {"intrinsic": 1.14, "Bader": 2.11}, "dipole_moment_D": 4.99, "highest_filled_level_eV": -8.56, "orbital_gap_eV": 7.25, "zero_point_energy_kJ_per_mol": 211.3, "entropy_at_298_K_J_per_mol_K": 476, "strongest_harmonic_infrared_bands_[cm⁻¹,km/mol]": [[241, 24], [359, 108], [368, 121], [1005, 14], [1466, 25]], "atoms_Å": "Y 0.000 0.000 0.000; Cl 0.325 -2.131 1.199; Cl -1.250 -0.061 -2.112; Cl 0.426 2.074 1.243; C 2.487 -1.769 -1.900; S 2.518 -0.118 -1.180; C 3.560 -0.376 0.267; H 2.153 -2.500 -1.164; H 3.482 -2.017 -2.268; H 1.787 -1.737 -2.733; H 3.166 -1.185 0.881; H 3.550 0.555 0.832; H 4.576 -0.594 -0.059"}}, {"species": "YCl3", "name": "yttrium trichloride", "formula": "Cl3Y", "spin": "singlet", "starts_relaxed": {"by the learned potential": 16, "by DFT, until clearly higher": 3}, "in_PBE0-D3(BJ)": {"bonds_to_the_centre": [{"ligand": "Cl", "count": 3, "distances_Å": {"Y–Cl": 2.431}, "bond_order": 0.94, "relaxed_force_constant_N_per_m": 194, "ligand's_intrinsic_charge_e": -0.43}], "angles_degrees": {"Cl–Y–Cl": [120]}, "centre's_charge_e": {"intrinsic": 1.31, "Bader": 2.16}, "dipole_moment_D": 0.02, "highest_filled_level_eV": -9.13, "orbital_gap_eV": 6.29, "zero_point_energy_kJ_per_mol": 7.8, "entropy_at_298_K_J_per_mol_K": 340, "strongest_harmonic_infrared_bands_[cm⁻¹,km/mol]": [[384, 279]], "atoms_Å": "Y 0.000 0.000 0.000; Cl -0.500 -0.157 -2.374; Cl 1.723 1.524 0.785; Cl -1.231 -1.362 1.593"}}, {"species": "Me2S", "name": "dimethyl sulfide", "formula": "C2H6S", "smiles": "CSC", "spin": "singlet"}], "run_times": ["search over shapes, conformers and spins, with the learned potential OrbMol-v2, 3 runs (4 to 13 atoms): 13 to 49 s each on 4 vCPUs (AMD EPYC).", "PBE0-D3(BJ) relaxations and vibrations, in the DFT code (13 atoms): 324 s on 8 vCPUs (AMD EPYC).", "single points in four functionals, with PBE0's charges and bond orders, in the DFT code (13 atoms): 146 s on 8 vCPUs (AMD EPYC).", "PBE0-D3(BJ) relaxations and vibrations, in the DFT code, 2 runs (4 to 9 atoms): 12 to 115 s each on 4 vCPUs (AMD EPYC).", "single points in four functionals, with PBE0's charges and bond orders, in the DFT code, 2 runs (4 to 9 atoms): 26 to 29 s each on 4 vCPUs (AMD EPYC).", "PBE0 single points without and with spin–orbit coupling, in the DFT code, 3 runs (4 to 13 atoms): 4 to 30 s each on 4 vCPUs (AMD EPYC).", "CCSD(T) in a triple-zeta basis, and MP2 in a quadruple-zeta one, in the DFT code (13 atoms): 406 s on 16 vCPUs (Intel Xeon).", "CCSD(T) in a triple-zeta basis, and MP2 in a quadruple-zeta one, in the DFT code, 2 runs (4 to 9 atoms): 10 to 13 s each on 8 vCPUs (AMD EPYC).", "PBE0-D3(BJ) single points of the two unrelaxed fragments, in the DFT code (4 atoms): 13 s on 4 vCPUs (AMD EPYC)."]}